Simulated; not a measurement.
{"formula": "Mg3CrN3", "space_group": "P6_3/mmc", "property": "Bader charges", "method": {"name": "r²SCAN, with Bader's analysis of the density", "program": "our DFT code", "known_error": "In our tests on over 100 crystals, our DFT code's and VASP's mean charges of an element differed by 0.01 e in the median, and by about 0.3 e at most, in perchlorates, where our DFT code's match a calculation with all the electrons."}, "notes": ["Sites are numbered by element in the order of the structure's list, and are given only where an element's atoms differ by 0.05 e or more.", "A range is over the atoms of one site, which the magnetic order or its distortion makes unlike.", "A Bader charge is not an oxidation state: in a salt it's usually smaller, and in an alloy it also counts how the atoms share the space.", "Our own script averages the atoms' charges, and gives any maximum of the density on a bond between two like atoms of a non-metal or metalloid to those atoms.", "The remaining notes are on the crystal's structure and ground state.", "r²SCAN can choose the wrong magnetic order, or give one to a crystal that really has none."], "caution": "The crystal's structure or ground state is in some doubt; see the notes after the results.", "values": {"mean_charges_e": {"Mg": 1.68, "Cr": 0.82, "N": -1.95}, "charges_of_unlike_sites_e": {"N": {"from": -1.98, "to": -1.89}}, "mean_basin_volumes_Å3": {"Mg": 5.5, "Cr": 16.3, "N": 18.5}}, "structure": {"cell": {"a": 6.851, "c": 4.348}, "sites": [["Mg", "6h", 0.8283, 0.6566, 0.25], ["Cr", "2c", "1/3", "2/3", 0.25], ["N", "6h", 0.184, 0.368, 0.25]], "relaxed_in": "r²SCAN", "starting_structure": "a calculated one from the Alexandria database"}, "ground_state": {"method": "r²SCAN", "program": "our DFT code", "energy_above_hull_meV_per_atom": 129, "magnetic_order": "antiferromagnetic"}, "notes_on_the_results": {"notes": ["The remaining notes are on the crystal's structure and ground state.", "Another structure of this formula, one built by analogy with a form of Ca₃CrN₃, in space group Cmcm, lies 41 meV per atom below the crystal.", "In its magnetic order, a distortion strains the crystal by up to 1.1% and shifts atoms by up to 0.05 Å, which is averaged out in the structure that is given.", "Without a U, the gap in r²SCAN of a compound with moments on an open d shell can be several times too narrow."]}, "run_times": {"this_property": ["Our DFT code, r²SCAN single point with Bader charges (28 atoms, 112 k-points, spin-polarised): 28 s on 16 vCPUs (Intel Xeon)."]}}